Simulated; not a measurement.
{"material": "amorphous Sc₀.₆Mg₀.₄O₁.₃ on InGaSb₂", "family": "amorphous insulators on silicon, germanium and other cubic channels", "design": {"channel": "InGaSb2", "host": "Sc", "guest": "Mg", "share": 0.4, "nitrogen": 0}, "what": "one periodic stack of amorphous Sc₀.₆Mg₀.₄O₁.₃ and InGaSb₂(001), with two interfaces", "formula": "Ga24In24Mg32Sc48O116Sb40", "method": "A stack is periodic, with two abrupt interfaces on InGaSb₂(001), and has no native oxide, interlayer, hydrogen or fixed charge. Both of the channel's faces end in Ga and In. The insulator has just enough extra anions to take the electrons of the faces' cut bonds. The channel is an unstrained, ordered cell of eight atoms, and not a random alloy. The insulator was melted and quenched between the faces by the learned potential PET-MAD, with every mass set to 25 u, under restraints that keep the channel whole, its back bonds free of anions, the anions apart and the film unpolarised. Then r²SCAN relaxed it for up to about eight steps at one k-point, with the channel's inner planes held, and lined up the two sides by the potentials at their atoms. The insulator's edges are medians over 6 cells of the glass alone, which PET-MAD quenched and r²SCAN relaxed. They are from PBE0 with 1/ε∞ of exact exchange, in one snapshot of PET-MAD's zero-point and 300 K vibrations. The channel's edges are HSE06's at r²SCAN's lattice, with the valence edge raised as spin–orbit coupling raises r²SCAN's. The code is our DFT code, but for the channel's lattice and spin–orbit shift and the glass's ε∞, which are VASP's.", "check_against_measurements": {"summary": "This method failed its check, against internal photoemission from one group on 12 channels and photoemission from seven groups on silicon. Between channels, a change in the insulator's conduction edge over the channel's valence edge was 0.68 eV off (root mean square), where 0.5 was allowed and predicting no change gives 0.70. A change of insulator was 0.69 eV off for electrons, against 0.64, and 0.87 for holes, against 0.92. Without silica, both were about twice as far off as predicting no change. Against internal photoemission, the conduction edges of insulators other than silica lay 0.5 eV too low on silicon, on average, and 0.5 eV too high on germanium. Barriers for holes were 0.7 eV too high on average, and Al₂O₃'s and HfO₂'s on silicon 0.9 to 2.3 eV too high. Nine of the alloy channels weren't compared, SiGe among them. The channel's gap, which the barrier for electrons subtracts, is unchecked, as are the density, the permittivity and the bonds.", "properties": {}}, "caveats": ["The potential feels no long-range field, and it sets where the ions near the interface end up, and so the interface's dipole. Melting eight pairs again in r²SCAN moved their mean barriers by up to 0.7 eV, and the standard errors leave that out.", "A stack has a gap if r²SCAN gives it over 0.3 eV at its one k-point. The others are averaged in, and the mean is unsound if they are the majority.", "By our own rule, a cell is partly crystallised if its cations' strongest Bragg peak is over half a perfect crystal's. Glassy ones have 0.15 to 0.4 of it, and some lie between.", "The hybrid's gaps of these glasses can miss those of real films by about 2 eV either way. Silica's is 9.9 eV against a measured 8.9 (Afanas'ev and Stesmans, 2000)."], "caution": "Some of these results are doubtful; see the notes after them.", "this_stack": {"electron_barrier_ev": 3.276, "hole_barrier_ev": 2.657, "r2scan_gap_at_one_k_point_ev": 1.004}, "mean_of_all_stacks": {"electron_barrier_ev": 3.097, "hole_barrier_ev": 2.835, "percent_with_a_gap": 100.0}, "partly_crystallised": false, "strongest_bragg_peak_of_the_cations": 0.177, "mean_atom_of_the_channel_faces": {"bonds_to_insulator_anions": 2.0, "bonds_to_insulator_cations": 0.188, "bonds_along_the_face": 0.0, "share_with_under_four_bonds": 0.125}, "largest_force_left_ev_angstrom": 0.1, "quench_ps": 13.8, "structure_from_learned_potential": {"lattice_angstrom": [[12.697, 0.0, 0.0], [0.0, 12.697, 0.0], [0.0, 0.0, 34.278]], "sites_fractional": [["Ga", 0.0315, 0.0118, 0.4607], ["In", 0.2149, 0.2107, 0.451], ["Ga", 0.9752, 0.4501, 0.4642], ["In", 0.2676, 0.7578, 0.4664], ["Ga", 0.4618, 0.9714, 0.4732], ["In", 0.7968, 0.2271, 0.4815], ["Ga", 0.5621, 0.5464, 0.4629], ["In", 0.7555, 0.7754, 0.4689], ["Sb", 0.1103, 0.3719, 0.4124], ["Sb", 0.3947, 0.1212, 0.4208], ["Sb", 0.1275, 0.869, 0.4165], ["Sb", 0.3971, 0.6258, 0.4205], ["Sb", 0.6396, 0.3687, 0.4259], ["Sb", 0.8864, 0.1177, 0.4185], ["Sb", 0.6072, 0.8814, 0.4218], ["Sb", 0.8898, 0.6284, 0.4252], ["Ga", 0.9937, 0.2446, 0.3687], ["In", 0.2555, 0.0026, 0.3713], ["Ga", 0.0005, 0.7457, 0.373], ["In", 0.2576, 0.5064, 0.3715], ["Ga", 0.5114, 0.2624, 0.3741], ["In", 0.7437, 0.9968, 0.372], ["Ga", 0.5022, 0.7533, 0.3717], ["In", 0.7545, 0.5042, 0.3748], ["Sb", 0.1164, 0.125, 0.3241], ["Sb", 0.3836, 0.375, 0.3241], ["Sb", 0.1164, 0.625, 0.3241], ["Sb", 0.3836, 0.875, 0.3241], ["Sb", 0.6164, 0.125, 0.3241], ["Sb", 0.8836, 0.375, 0.3241], ["Sb", 0.6164, 0.625, 0.3241], ["Sb", 0.8836, 0.875, 0.3241], ["Ga", 0.0, 0.0, 0.2778], ["In", 0.25, 0.25, 0.2778], ["Ga", 0.0, 0.5, 0.2778], ["In", 0.25, 0.75, 0.2778], ["Ga", 0.5, 0.0, 0.2778], ["In", 0.75, 0.25, 0.2778], ["Ga", 0.5, 0.5, 0.2778], ["In", 0.75, 0.75, 0.2778], ["Sb", 0.1164, 0.375, 0.2315], ["Sb", 0.3836, 0.125, 0.2315], ["Sb", 0.1164, 0.875, 0.2315], ["Sb", 0.3836, 0.625, 0.2315], ["Sb", 0.6164, 0.375, 0.2315], ["Sb", 0.8836, 0.125, 0.2315], ["Sb", 0.6164, 0.875, 0.2315], ["Sb", 0.8836, 0.625, 0.2315], ["Ga", 0.0, 0.25, 0.1852], ["In", 0.25, 0.0, 0.1852], ["Ga", 0.0, 0.75, 0.1852], ["In", 0.25, 0.5, 0.1852], ["Ga", 0.5, 0.25, 0.1852], ["In", 0.75, 0.0, 0.1852], ["Ga", 0.5, 0.75, 0.1852], ["In", 0.75, 0.5, 0.1852], ["Sb", 0.1164, 0.125, 0.1389], ["Sb", 0.3836, 0.375, 0.1389], ["Sb", 0.1164, 0.625, 0.1389], ["Sb", 0.3836, 0.875, 0.1389], ["Sb", 0.6164, 0.125, 0.1389], ["Sb", 0.8836, 0.375, 0.1389], ["Sb", 0.6164, 0.625, 0.1389], ["Sb", 0.8836, 0.875, 0.1389], ["Ga", 0.997, 0.0036, 0.0932], ["In", 0.2488, 0.2543, 0.0909], ["Ga", 0.0022, 0.4965, 0.0924], ["In", 0.252, 0.7488, 0.0889], ["Ga", 0.4965, 0.0021, 0.093], ["In", 0.7527, 0.2512, 0.0894], ["Ga", 0.4946, 0.5035, 0.0909], ["In", 0.7484, 0.7528, 0.0918], ["Sb", 0.1114, 0.3752, 0.043], ["Sb", 0.3903, 0.1308, 0.0455], ["Sb", 0.1125, 0.8857, 0.046], ["Sb", 0.3881, 0.626, 0.0378], ["Sb", 0.6155, 0.3843, 0.0428], ["Sb", 0.8841, 0.1181, 0.0432], ["Sb", 0.611, 0.8788, 0.0471], ["Sb", 0.8959, 0.6354, 0.0452], ["Ga", 0.0171, 0.2249, 0.9973], ["In", 0.2283, 0.0321, 0.0014], ["Ga", 0.9704, 0.7941, 0.9992], ["In", 0.2486, 0.4925, 0.995], ["Ga", 0.5431, 0.2174, 0.0], ["In", 0.7411, 0.9977, 0.9969], ["Ga", 0.5236, 0.7516, 0.9929], ["In", 0.7136, 0.5659, 0.0096], ["Sc", 0.3413, 0.1084, 0.7444], ["O", 0.0803, 0.4569, 0.7467], ["Sc", 0.216, 0.7594, 0.5645], ["O", 0.1448, 0.039, 0.8864], ["O", 0.3062, 0.5951, 0.6529], ["Sc", 0.0936, 0.172, 0.917], ["O", 0.9327, 0.4326, 0.6862], ["Sc", 0.1757, 0.6946, 0.6439], ["O", 0.1936, 0.6152, 0.591], ["O", 0.7049, 0.4869, 0.5478], ["O", 0.7928, 0.885, 0.5126], ["O", 0.06, 0.7601, 0.6034], ["Sc", 0.5392, 0.3046, 0.7804], ["Mg", 0.8388, 0.7065, 0.8599], ["Sc", 0.8735, 0.1828, 0.686], ["Sc", 0.1104, 0.4853, 0.8069], ["Sc", 0.6161, 0.6249, 0.8154], ["O", 0.629, 0.3286, 0.5874], ["Mg", 0.7305, 0.8019, 0.9474], ["Mg", 0.1005, 0.0208, 0.772], ["Mg", 0.6954, 0.1459, 0.8411], ["Mg", 0.8189, 0.9062, 0.8005], ["Sc", 0.9829, 0.037, 0.8558], ["O", 0.297, 0.7477, 0.8208], ["Mg", 0.4421, 0.8538, 0.5454], ["Sc", 0.5538, 0.8394, 0.7766], ["O", 0.1783, 0.551, 0.9437], ["Sc", 0.2791, 0.3653, 0.7572], ["O", 0.6821, 0.657, 0.6893], ["Sc", 0.5047, 0.1131, 0.6461], ["O", 0.9223, 0.244, 0.7395], ["O", 0.0098, 0.868, 0.8591], ["O", 0.0989, 0.4382, 0.6305], ["Sc", 0.8891, 0.9946, 0.5443], ["O", 0.989, 0.2018, 0.8727], ["Sc", 0.2857, 0.8527, 0.776], ["Mg", 0.7722, 0.2484, 0.579], ["Mg", 0.9123, 0.6953, 0.5884], ["Mg", 0.471, 0.3112, 0.6014], ["O", 0.4905, 0.0302, 0.5217], ["O", 0.0218, 0.2292, 0.6665], ["O", 0.6383, 0.319, 0.738], ["O", 0.4985, 0.7286, 0.6563], ["O", 0.7958, 0.8183, 0.8959], ["Sc", 0.1376, 0.1433, 0.6884], ["O", 0.3426, 0.14, 0.8027], ["O", 0.0942, 0.6239, 0.6886], ["Sc", 0.9894, 0.2954, 0.5381], ["Sc", 0.7134, 0.8536, 0.5634], ["Sc", 0.935, 0.3933, 0.7472], ["O", 0.6974, 0.4498, 0.6625], ["O", 0.3994, 0.1265, 0.6901], ["Sc", 0.1037, 0.6649, 0.9134], ["Sc", 0.5736, 0.3926, 0.6958], ["O", 0.4168, 0.7401, 0.753], ["Sc", 0.9412, 0.8562, 0.9142], ["O", 0.1279, 0.1443, 0.976], ["Sc", 0.1439, 0.0285, 0.5412], ["Mg", 0.3243, 0.8399, 0.9328], ["O", 0.1889, 0.0896, 0.6381], ["Sc", 0.8801, 0.6165, 0.7829], ["O", 0.9052, 0.036, 0.6556], ["Mg", 0.7641, 0.9785, 0.631], ["O", 0.2589, 0.9795, 0.7395], ["Mg", 0.7447, 0.7522, 0.7275], ["O", 0.7882, 0.2504, 0.8117], ["O", 0.4333, 0.9709, 0.6311], ["O", 0.822, 0.0338, 0.8336], ["O", 0.23, 0.4411, 0.5534], ["Sc", 0.8675, 0.1442, 0.7804], ["O", 0.3075, 0.3062, 0.6228], ["Sc", 0.2526, 0.4631, 0.6125], ["Sc", 0.6841, 0.9814, 0.7195], ["Mg", 0.6199, 0.1374, 0.9276], ["O", 0.4986, 0.1531, 0.5898], ["O", 0.0342, 0.7654, 0.9523], ["O", 0.9594, 0.6455, 0.8877], ["Sc", 0.423, 0.7949, 0.8476], ["O", 0.2208, 0.8413, 0.6538], ["Sc", 0.6928, 0.6955, 0.6319], ["O", 0.5759, 0.7727, 0.8336], ["Sc", 0.8657, 0.2624, 0.902], ["O", 0.4634, 0.5978, 0.8303], ["O", 0.8925, 0.1672, 0.5313], ["O", 0.6676, 0.8498, 0.6234], ["O", 0.87, 0.7625, 0.8071], ["O", 0.3735, 0.8658, 0.4926], ["O", 0.058, 0.4273, 0.5083], ["O", 0.8537, 0.8593, 0.9768], ["O", 0.0418, 0.6343, 0.7928], ["Sc", 0.3788, 0.4487, 0.5384], ["Mg", 0.7616, 0.994, 0.8927], ["Mg", 0.3618, 0.6328, 0.7898], ["Sc", 0.8002, 0.5399, 0.6896], ["O", 0.2511, 0.1403, 0.5516], ["Sc", 0.3038, 0.2613, 0.8388], ["O", 0.2652, 0.5411, 0.7616], ["O", 0.8743, 0.6645, 0.7275], ["Mg", 0.3381, 0.537, 0.7045], ["O", 0.656, 0.1375, 0.9851], ["Sc", 0.0986, 0.4636, 0.6873], ["O", 0.6717, 0.949, 0.9421], ["Mg", 0.9541, 0.4987, 0.8696], ["O", 0.227, 0.9174, 0.5684], ["Mg", 0.4626, 0.4507, 0.8424], ["O", 0.5071, 0.2356, 0.9479], ["Sc", 0.5376, 0.8811, 0.6564], ["O", 0.4476, 0.3096, 0.5385], ["O", 0.4706, 0.8065, 0.9479], ["O", 0.887, 0.368, 0.5739], ["Sc", 0.2189, 0.4319, 0.9053], ["O", 0.0223, 0.0253, 0.5813], ["O", 0.8731, 0.8779, 0.5928], ["O", 0.0172, 0.1252, 0.8022], ["O", 0.7442, 0.1671, 0.897], ["O", 0.9165, 0.0082, 0.9084], ["O", 0.6078, 0.4254, 0.8193], ["Sc", 0.0357, 0.8079, 0.7981], ["Sc", 0.6302, 0.6333, 0.5436], ["O", 0.9686, 0.4152, 0.8128], ["O", 0.0093, 0.8454, 0.6785], ["O", 0.1596, 0.9165, 0.8092], ["Mg", 0.0412, 0.2677, 0.8241], ["Sc", 0.6056, 0.3643, 0.532], ["O", 0.2009, 0.2717, 0.8963], ["Mg", 0.8547, 0.4864, 0.5387], ["O", 0.964, 0.5872, 0.5523], ["O", 0.6807, 0.2233, 0.5246], ["O", 0.253, 0.4109, 0.6961], ["Sc", 0.9657, 0.3516, 0.6266], ["O", 0.5871, 0.0389, 0.8784], ["Mg", 0.2795, 0.9614, 0.6238], ["Sc", 0.5312, 0.6802, 0.7124], ["O", 0.6848, 0.9261, 0.775], ["Sc", 0.9252, 0.9517, 0.7097], ["O", 0.0567, 0.2518, 0.5877], ["Mg", 0.9846, 0.1357, 0.6179], ["O", 0.379, 0.157, 0.8801], ["O", 0.838, 0.3986, 0.8769], ["O", 0.412, 0.4804, 0.5932], ["O", 0.3712, 0.7428, 0.5767], ["O", 0.2993, 0.9807, 0.9524], ["Sc", 0.1135, 0.5536, 0.5413], ["O", 0.1168, 0.5001, 0.8673], ["O", 0.0124, 0.9574, 0.5093], ["O", 0.4332, 0.9201, 0.8051], ["O", 0.9696, 0.2598, 0.948], ["O", 0.7327, 0.0278, 0.5744], ["Mg", 0.166, 0.8857, 0.865], ["O", 0.5117, 0.5115, 0.5132], ["O", 0.9574, 0.9256, 0.7702], ["O", 0.1903, 0.6843, 0.5138], ["O", 0.1796, 0.3322, 0.8083], ["O", 0.3916, 0.9168, 0.8847], ["O", 0.7867, 0.8783, 0.6998], ["O", 0.6343, 0.0338, 0.6647], ["Sc", 0.3746, 0.2771, 0.9232], ["O", 0.7734, 0.5839, 0.8308], ["O", 0.8153, 0.0759, 0.7286], ["Sc", 0.0082, 0.8995, 0.6206], ["Mg", 0.6687, 0.4642, 0.6067], ["O", 0.3662, 0.3908, 0.8819], ["O", 0.5025, 0.2915, 0.6576], ["O", 0.7571, 0.6993, 0.572], ["O", 0.6521, 0.6881, 0.9762], ["O", 0.8461, 0.2292, 0.6299], ["O", 0.4892, 0.53, 0.7093], ["Mg", 0.956, 0.7036, 0.6814], ["O", 0.422, 0.3201, 0.7338], ["Sc", 0.4647, 0.0663, 0.8369], ["O", 0.1249, 0.1111, 0.4832], ["Mg", 0.206, 0.2101, 0.5992], ["O", 0.8529, 0.6411, 0.6434], ["Mg", 0.1348, 0.6341, 0.7452], ["O", 0.5651, 0.8661, 0.7152], ["Mg", 0.6088, 0.0984, 0.5521], ["Mg", 0.2967, 0.0394, 0.9007], ["Sc", 0.7682, 0.4091, 0.8206], ["O", 0.154, 0.7858, 0.7489], ["O", 0.2336, 0.2172, 0.7276], ["Mg", 0.4005, 0.1525, 0.545], ["O", 0.5629, 0.167, 0.8107], ["O", 0.8116, 0.4792, 0.7608], ["Mg", 0.5323, 0.926, 0.915], ["O", 0.8678, 0.378, 0.4913], ["O", 0.6335, 0.6942, 0.7637], ["Sc", 0.3544, 0.2799, 0.6809], ["O", 0.3902, 0.3594, 0.8052], ["O", 0.66, 0.6413, 0.4834], ["Mg", 0.1555, 0.888, 0.7032], ["O", 0.2118, 0.7755, 0.9019], ["O", 0.5811, 0.7909, 0.5434], ["O", 0.5895, 0.6, 0.6026], ["O", 0.0693, 0.0277, 0.7154], ["Sc", 0.4312, 0.6382, 0.615], ["O", 0.2972, 0.3744, 0.9575]]}, "structure_after_r2scan": {"lattice_angstrom": [[12.697, 0.0, 0.0], [0.0, 12.697, 0.0], [0.0, 0.0, 34.278]], "sites_fractional": [["Ga", 0.0303, 0.0067, 0.4597], ["In", 0.217, 0.2102, 0.4548], ["Ga", 0.9733, 0.4456, 0.4639], ["In", 0.2663, 0.7534, 0.4653], ["Ga", 0.4614, 0.9678, 0.4714], ["In", 0.7953, 0.225, 0.4815], ["Ga", 0.5579, 0.5387, 0.4612], ["In", 0.7515, 0.766, 0.4681], ["Sb", 0.1096, 0.3656, 0.413], ["Sb", 0.3942, 0.1222, 0.421], ["Sb", 0.1267, 0.8652, 0.4156], ["Sb", 0.396, 0.6235, 0.4191], ["Sb", 0.638, 0.3642, 0.425], ["Sb", 0.8857, 0.1158, 0.4184], ["Sb", 0.6065, 0.8759, 0.4211], ["Sb", 0.8918, 0.6262, 0.4253], ["Ga", 0.9923, 0.242, 0.3686], ["In", 0.2546, 0.0024, 0.3718], ["Ga", 0.9994, 0.7443, 0.3722], ["In", 0.2544, 0.5026, 0.3721], ["Ga", 0.5107, 0.2605, 0.3738], ["In", 0.7427, 0.9953, 0.3724], ["Ga", 0.5011, 0.7517, 0.3709], ["In", 0.7546, 0.5032, 0.3755], ["Sb", 0.1164, 0.125, 0.3241], ["Sb", 0.3836, 0.375, 0.3241], ["Sb", 0.1164, 0.625, 0.3241], ["Sb", 0.3836, 0.875, 0.3241], ["Sb", 0.6164, 0.125, 0.3241], ["Sb", 0.8836, 0.375, 0.3241], ["Sb", 0.6164, 0.625, 0.3241], ["Sb", 0.8836, 0.875, 0.3241], ["Ga", 0.0, 0.0, 0.2778], ["In", 0.25, 0.25, 0.2778], ["Ga", 0.0, 0.5, 0.2778], ["In", 0.25, 0.75, 0.2778], ["Ga", 0.5, 0.0, 0.2778], ["In", 0.75, 0.25, 0.2778], ["Ga", 0.5, 0.5, 0.2778], ["In", 0.75, 0.75, 0.2778], ["Sb", 0.1164, 0.375, 0.2315], ["Sb", 0.3836, 0.125, 0.2315], ["Sb", 0.1164, 0.875, 0.2315], ["Sb", 0.3836, 0.625, 0.2315], ["Sb", 0.6164, 0.375, 0.2315], ["Sb", 0.8836, 0.125, 0.2315], ["Sb", 0.6164, 0.875, 0.2315], ["Sb", 0.8836, 0.625, 0.2315], ["Ga", 0.0, 0.25, 0.1852], ["In", 0.25, 0.0, 0.1852], ["Ga", 0.0, 0.75, 0.1852], ["In", 0.25, 0.5, 0.1852], ["Ga", 0.5, 0.25, 0.1852], ["In", 0.75, 0.0, 0.1852], ["Ga", 0.5, 0.75, 0.1852], ["In", 0.75, 0.5, 0.1852], ["Sb", 0.1164, 0.125, 0.1389], ["Sb", 0.3836, 0.375, 0.1389], ["Sb", 0.1164, 0.625, 0.1389], ["Sb", 0.3836, 0.875, 0.1389], ["Sb", 0.6164, 0.125, 0.1389], ["Sb", 0.8836, 0.375, 0.1389], ["Sb", 0.6164, 0.625, 0.1389], ["Sb", 0.8836, 0.875, 0.1389], ["Ga", 0.9975, 0.0032, 0.0928], ["In", 0.2482, 0.2553, 0.0905], ["Ga", 0.0015, 0.497, 0.0919], ["In", 0.2507, 0.7492, 0.0887], ["Ga", 0.496, 0.0018, 0.0928], ["In", 0.7523, 0.2518, 0.0891], ["Ga", 0.4946, 0.5024, 0.0903], ["In", 0.7471, 0.7536, 0.0918], ["Sb", 0.1077, 0.3728, 0.0421], ["Sb", 0.3885, 0.1293, 0.045], ["Sb", 0.1104, 0.8837, 0.0447], ["Sb", 0.3835, 0.6229, 0.0373], ["Sb", 0.6123, 0.3804, 0.0416], ["Sb", 0.8815, 0.1157, 0.043], ["Sb", 0.6072, 0.8759, 0.0465], ["Sb", 0.8913, 0.6335, 0.0447], ["Ga", 0.0144, 0.2204, 0.9964], ["In", 0.2281, 0.0301, 0.0004], ["Ga", 0.9642, 0.7913, 0.999], ["In", 0.2456, 0.4872, 0.9933], ["Ga", 0.541, 0.2135, 0.9986], ["In", 0.7379, 0.9949, 0.9965], ["Ga", 0.5172, 0.7464, 0.9926], ["In", 0.7102, 0.5607, 0.0083], ["Sc", 0.3361, 0.0958, 0.7431], ["O", 0.0776, 0.4439, 0.7451], ["Sc", 0.2128, 0.7543, 0.5632], ["O", 0.1399, 0.0342, 0.8855], ["O", 0.2978, 0.5861, 0.6508], ["Sc", 0.0901, 0.1666, 0.9161], ["O", 0.9273, 0.4272, 0.6849], ["Sc", 0.1689, 0.6867, 0.6422], ["O", 0.192, 0.609, 0.5886], ["O", 0.6983, 0.4818, 0.547], ["O", 0.794, 0.8762, 0.5104], ["O", 0.0604, 0.7549, 0.6004], ["Sc", 0.536, 0.2934, 0.7784], ["Mg", 0.8366, 0.6953, 0.8603], ["Sc", 0.8686, 0.1736, 0.6845], ["Sc", 0.1055, 0.4748, 0.8049], ["Sc", 0.6125, 0.6186, 0.8138], ["O", 0.6194, 0.3283, 0.587], ["Mg", 0.7244, 0.7991, 0.9476], ["Mg", 0.0935, 0.0092, 0.7707], ["Mg", 0.6919, 0.1406, 0.8394], ["Mg", 0.8183, 0.894, 0.7994], ["Sc", 0.9742, 0.0315, 0.8549], ["O", 0.296, 0.7384, 0.8194], ["Mg", 0.4418, 0.8476, 0.5426], ["Sc", 0.5498, 0.8274, 0.7735], ["O", 0.1756, 0.5461, 0.9419], ["Sc", 0.2745, 0.3574, 0.755], ["O", 0.6768, 0.656, 0.6869], ["Sc", 0.5023, 0.1063, 0.6445], ["O", 0.9168, 0.2348, 0.7377], ["O", 0.0024, 0.8653, 0.8593], ["O", 0.0938, 0.4326, 0.6289], ["Sc", 0.8869, 0.9881, 0.5426], ["O", 0.9852, 0.1954, 0.8718], ["Sc", 0.2807, 0.8417, 0.7742], ["Mg", 0.7618, 0.2552, 0.5809], ["Mg", 0.9111, 0.6928, 0.5858], ["Mg", 0.4642, 0.3043, 0.6001], ["O", 0.4902, 0.0245, 0.52], ["O", 0.0163, 0.2236, 0.665], ["O", 0.6348, 0.3117, 0.7365], ["O", 0.4819, 0.7251, 0.6555], ["O", 0.7908, 0.8081, 0.8961], ["Sc", 0.1311, 0.137, 0.6872], ["O", 0.34, 0.1303, 0.8012], ["O", 0.0884, 0.6162, 0.6874], ["Sc", 0.9847, 0.2915, 0.5374], ["Sc", 0.7112, 0.8466, 0.5607], ["Sc", 0.9302, 0.3848, 0.7454], ["O", 0.6894, 0.4477, 0.6618], ["O", 0.4046, 0.118, 0.6916], ["Sc", 0.098, 0.6615, 0.9139], ["Sc", 0.565, 0.3837, 0.6946], ["O", 0.4135, 0.7333, 0.7516], ["Sc", 0.9335, 0.8542, 0.9141], ["O", 0.1245, 0.1397, 0.9753], ["Sc", 0.1396, 0.0239, 0.5401], ["Mg", 0.3193, 0.8366, 0.9315], ["O", 0.1878, 0.0845, 0.6375], ["Sc", 0.8745, 0.6108, 0.7812], ["O", 0.9035, 0.0296, 0.6538], ["Mg", 0.7635, 0.9601, 0.6311], ["O", 0.2511, 0.9691, 0.7383], ["Mg", 0.7358, 0.7548, 0.7259], ["O", 0.787, 0.242, 0.8105], ["O", 0.428, 0.9668, 0.629], ["O", 0.8145, 0.0244, 0.8313], ["O", 0.2256, 0.4333, 0.5521], ["Sc", 0.862, 0.1352, 0.7783], ["O", 0.3034, 0.2987, 0.6215], ["Sc", 0.2481, 0.4559, 0.6112], ["Sc", 0.6795, 0.9731, 0.7156], ["Mg", 0.6164, 0.1311, 0.9267], ["O", 0.4982, 0.147, 0.5879], ["O", 0.0257, 0.7611, 0.9519], ["O", 0.9579, 0.6334, 0.887], ["Sc", 0.4199, 0.7939, 0.8451], ["O", 0.215, 0.8337, 0.6519], ["Sc", 0.6965, 0.6893, 0.6296], ["O", 0.5712, 0.7651, 0.8313], ["Sc", 0.8613, 0.2542, 0.9013], ["O", 0.4635, 0.5827, 0.8265], ["O", 0.8967, 0.16, 0.5269], ["O", 0.6594, 0.8398, 0.6197], ["O", 0.8716, 0.7528, 0.8085], ["O", 0.3715, 0.8632, 0.4901], ["O", 0.0574, 0.4197, 0.507], ["O", 0.8484, 0.8583, 0.9766], ["O", 0.0375, 0.6233, 0.7905], ["Sc", 0.3736, 0.4424, 0.5371], ["Mg", 0.7521, 0.9881, 0.8908], ["Mg", 0.3599, 0.6238, 0.7881], ["Sc", 0.7918, 0.5339, 0.6905], ["O", 0.2476, 0.1361, 0.5498], ["Sc", 0.2994, 0.2527, 0.8366], ["O", 0.2616, 0.5327, 0.7596], ["O", 0.8658, 0.6659, 0.7269], ["Mg", 0.333, 0.5271, 0.7021], ["O", 0.6557, 0.136, 0.9842], ["Sc", 0.093, 0.4558, 0.686], ["O", 0.6657, 0.9461, 0.9415], ["Mg", 0.9532, 0.4874, 0.8687], ["O", 0.2207, 0.9125, 0.5674], ["Mg", 0.4614, 0.4376, 0.84], ["O", 0.5021, 0.2267, 0.9468], ["Sc", 0.5305, 0.8733, 0.6537], ["O", 0.4424, 0.3031, 0.5367], ["O", 0.4654, 0.8027, 0.9476], ["O", 0.8813, 0.3641, 0.5732], ["Sc", 0.2178, 0.426, 0.9035], ["O", 0.0168, 0.0194, 0.5799], ["O", 0.8717, 0.8659, 0.5918], ["O", 0.0105, 0.1146, 0.8011], ["O", 0.738, 0.162, 0.8951], ["O", 0.9059, 0.0053, 0.9075], ["O", 0.6056, 0.4052, 0.8186], ["Sc", 0.0327, 0.7971, 0.7968], ["Sc", 0.625, 0.6278, 0.5415], ["O", 0.9624, 0.4057, 0.8106], ["O", 0.0058, 0.8369, 0.6763], ["O", 0.1548, 0.905, 0.8083], ["Mg", 0.0347, 0.2589, 0.8222], ["Sc", 0.5992, 0.3598, 0.5313], ["O", 0.2003, 0.2643, 0.8963], ["Mg", 0.8485, 0.4842, 0.5387], ["O", 0.9614, 0.5835, 0.5496], ["O", 0.6813, 0.2208, 0.5254], ["O", 0.247, 0.4012, 0.6939], ["Sc", 0.9602, 0.3466, 0.6262], ["O", 0.5835, 0.0303, 0.8771], ["Mg", 0.2747, 0.9547, 0.6226], ["Sc", 0.5253, 0.6725, 0.7094], ["O", 0.6943, 0.8946, 0.7677], ["Sc", 0.9204, 0.9424, 0.7075], ["O", 0.0507, 0.2454, 0.5867], ["Mg", 0.9762, 0.1304, 0.6159], ["O", 0.377, 0.151, 0.8782], ["O", 0.8352, 0.3903, 0.8763], ["O", 0.4086, 0.4739, 0.5916], ["O", 0.3696, 0.7385, 0.5743], ["O", 0.2974, 0.9788, 0.951], ["Sc", 0.111, 0.5485, 0.5396], ["O", 0.1132, 0.4846, 0.8651], ["O", 0.0113, 0.9507, 0.5079], ["O", 0.4311, 0.9133, 0.8028], ["O", 0.9654, 0.2535, 0.9472], ["O", 0.7326, 0.0149, 0.5718], ["Mg", 0.1574, 0.8823, 0.8647], ["O", 0.5063, 0.5051, 0.5111], ["O", 0.9537, 0.9132, 0.768], ["O", 0.1887, 0.6791, 0.5119], ["O", 0.1748, 0.3211, 0.8062], ["O", 0.3875, 0.9126, 0.8833], ["O", 0.7809, 0.8742, 0.6915], ["O", 0.6307, 0.0247, 0.6616], ["Sc", 0.3709, 0.2711, 0.9212], ["O", 0.7687, 0.5745, 0.8293], ["O", 0.8094, 0.0661, 0.7269], ["Sc", 0.0078, 0.893, 0.6188], ["Mg", 0.6557, 0.4636, 0.6066], ["O", 0.3635, 0.3835, 0.8797], ["O", 0.4977, 0.2817, 0.6559], ["O", 0.7552, 0.6914, 0.5689], ["O", 0.6465, 0.684, 0.9761], ["O", 0.8391, 0.2248, 0.6294], ["O", 0.4837, 0.5242, 0.7042], ["Mg", 0.95, 0.696, 0.6808], ["O", 0.4196, 0.323, 0.7305], ["Sc", 0.4608, 0.0583, 0.8352], ["O", 0.1267, 0.1016, 0.4817], ["Mg", 0.2008, 0.204, 0.5979], ["O", 0.8508, 0.6345, 0.6419], ["Mg", 0.1318, 0.6248, 0.7435], ["O", 0.5598, 0.8596, 0.7126], ["Mg", 0.6092, 0.0914, 0.5511], ["Mg", 0.2925, 0.0357, 0.8991], ["Sc", 0.7655, 0.4001, 0.8198], ["O", 0.1495, 0.7762, 0.7476], ["O", 0.2329, 0.2079, 0.7253], ["Mg", 0.3984, 0.1456, 0.5439], ["O", 0.5616, 0.153, 0.8075], ["O", 0.8079, 0.4752, 0.7572], ["Mg", 0.5261, 0.9222, 0.9149], ["O", 0.8642, 0.3769, 0.4906], ["O", 0.6257, 0.6821, 0.7613], ["Sc", 0.3503, 0.2697, 0.6797], ["O", 0.3867, 0.3472, 0.803], ["O", 0.6577, 0.6314, 0.481], ["Mg", 0.1505, 0.8793, 0.7018], ["O", 0.2045, 0.7731, 0.9016], ["O", 0.5806, 0.7859, 0.5381], ["O", 0.5839, 0.601, 0.6008], ["O", 0.0626, 0.0208, 0.7139], ["Sc", 0.4246, 0.6332, 0.6135], ["O", 0.2968, 0.3711, 0.9557]]}, "definitions": "The barrier for holes is the channel's valence edge less the insulator's, and that for electrons is the insulator's conduction edge less the channel's. By our own rule, the glass's valence edge passes over one filled level for every 20 anions, which in oxides usually puts it 0.2 to 0.7 eV under the highest, and with nitrogen can put it further. Its conduction edge passes over up to as many empty levels that are spread over fewer than ten atoms.", "notes_on_the_results": {"caveats": ["The channel has next to no gap in this calculation, and any that the real one has would lower the barrier for electrons."]}, "run_times": ["r²SCAN and HSE06 on the channel's crystal in our DFT code (8 atoms): 296 s on 16 vCPUs (Intel Xeon).", "melt, quench and vibrations of the glass with PET-MAD, 6 runs (115 atoms): 2,374 to 2,617 s each on 4 vCPUs (AMD EPYC).", "r²SCAN relaxation of the glass in our DFT code, 6 runs (115 atoms): 91 to 563 s each on 16 vCPUs (AMD EPYC, Intel Xeon).", "levels of the glass in our DFT code, once with HSE06 and twice with dielectric-dependent PBE0, 6 runs (115 atoms): 310 to 725 s each on 16 vCPUs (AMD EPYC, Intel Xeon).", "melt and quench of the insulator on the channel with PET-MAD, 10 runs (284 atoms): 1,223 to 1,966 s each on 16 vCPUs (AMD EPYC).", "r²SCAN relaxation of the stack in our DFT code, 10 runs (284 atoms): 447 to 1,170 s each on 16 vCPUs (AMD EPYC, Intel Xeon)."]}